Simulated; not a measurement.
{"formula": "CaSnB2S6", "space_group": "R-3", "property": "spin–orbit splittings at the band edges", "method": {"name": "r²SCAN with spin–orbit coupling", "program": "dft", "known_error": "In our tests on 11 semiconductors with no atom heavier than tellurium, r²SCAN's split-off energies were typically 5% under the measured ones (in Carrier and Wei, arXiv:cond-mat/0403409), while its gaps are usually too narrow, and its spin splittings have had only one test against measurement (Sakano et al., arXiv:1205.3005)."}, "notes": ["The bands, and so the gap, were made self-consistent with spin–orbit coupling, with no atom moved.", "The crystal has an inversion, which with time reversal keeps every level twofold, so no band's spins are split.", "Coordinates of k are in the reciprocal axes of the conventional cell.", "The remaining notes are on the crystal's structure and ground state.", "The gap in r²SCAN is typically 20 to 30% too narrow, by our tests."], "values": {"r²SCAN_gap_without_the_coupling_eV": 1.3, "r²SCAN_gap_with_the_coupling_eV": 1.28, "valence_top_at": "Γ", "conduction_bottom_at": "zone-boundary point k = (0, 0, 1.5)", "valence_spin_splitting_meV": 0, "valence_spin_splitting_coefficient_α_eV_Å": 0, "conduction_spin_splitting_meV": 0, "conduction_spin_splitting_coefficient_α_eV_Å": 0}, "structure": {"cell": {"a": 6.062, "c": 19.936}, "sites": [["Ca", "3a", 0, 0, 0], ["Sn", "3b", 0, 0, 0.5], ["B", "6c", 0, 0, 0.2381], ["S", "18f", 0.0118, 0.3039, 0.2429]], "relaxed_in": "r²SCAN", "starting_structure": "a calculated one from the Open Quantum Materials Database"}, "ground_state": {"method": "r²SCAN", "program": "dft", "energy_above_hull_meV_per_atom": 74, "magnetic_order": "none"}, "notes_on_the_results": {"notes": ["Without the coupling, neither edge is a threefold level that lies clear of the other bands, so no split-off energy is given."]}, "run_times": {"this_property": ["r²SCAN+SOC single point with band energies (10 atoms, 4×4×4 k-mesh, with a search for the band edges over many further k-points): 7 s on 16 vCPUs (AMD EPYC)."]}}